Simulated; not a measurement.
{"formula": "Dy2O3", "space_group": "Ia-3", "property": "a dopant's or impurity's charge states, levels and formation energy", "of": {"defect": "Mn on Dy's site", "site": ["Dy", "8a", 0, 0, 0]}, "series": ["Guests on Dy's site in Dy2O3 (Ia-3)", "Mn on Dy's site in different crystals"], "results": {"r²SCAN": {"method": {"name": "r²SCAN supercell at one k-point, searched from several starting structures in PBEsol, corrected for its size, and set against HSE06's band edges", "program": "VASP 6.6.1 for the supercells and the alignment of the band edges, and our DFT code for the host's permittivities, gap in HSE06 and competing phases, with our own scripts for the search, the relaxations and the size correction", "known_error": "As it's run here, against 45 measured levels of 3d metals on a site (19 in Si or Ge), this method was 0.21 eV off on average, or 17% of the gap (101% at worst), and mostly too high, where guessing mid-gap is 24% off. Any that it didn't find in the gap (8) count as at its edge. That missed our pass mark, since it often mistook the change from one guest to another. As it's run here, 30 levels of 3d metals were 0.19 eV from measured ones on average, or 22% of their mean depth, and mostly too high. Any that it didn't find in the gap (1) count as at its edge. The tests of the method as it's run here weren't blind: the calculation, and our rules for which values count, were refined after results on those cases had been seen, though nothing was fitted to them. With earlier builds and no larger supercell, a blind test passed our mark on 28 levels of Ti to Cu, nearly all in tetrahedral semiconductors, whose depths were 0.18 eV from measured ones on average (21% of the mean depth), though both in gaps of over 3.5 eV were 0.8 eV too high. Formation energies were checked only for 8 interstitial 3d metals in Si, and were 0.43 eV (16%) from measured ones on average, and mostly too low.", "formation_energies": "They are VASP's, and aren't shifted to our DFT code's, since no repeat in that code gave one. Only one of the host's elements is set by our DFT code's formation energy of the host. VASP's PAW files here are lighter, and on 247 binary compounds such files' formation energies differed from our DFT code's by 2% on average, but by up to 0.6 eV an ion in oxides."}, "values": {"stable_charges": null, "transition_levels": null, "formation_energy_with_fermi_level_at_valence_band_top_eV": null, "formation_energy_with_fermi_level_in_mid_gap_eV": null}}, "HSE06": {"method": {"name": "HSE06 supercell at one k-point, with the atoms relaxed from where r²SCAN left them after a search in PBEsol, and also from where the other hybrid did, and corrected for its size", "program": "Our DFT code, after the semilocal runs in VASP 6.6.1, with our own scripts for the search, the relaxations and the size correction", "known_error": "As it's run here, against 45 measured levels of 3d metals on a site (19 in Si or Ge), this method was 0.18 eV off on average, or 16% of the gap (101% at worst), where guessing mid-gap is 24% off. Any that it didn't find in the gap (7) count as at its edge. That missed our pass mark, since it often mistook the change from one guest to another. As it's run here, 30 levels of 3d metals were 0.18 eV from measured ones on average, or 21% of their mean depth. Any that it didn't find in the gap (5) count as at its edge. The tests of the method as it's run here weren't blind: the calculation, and our rules for which values count, were refined after results on those cases had been seen, though nothing was fitted to them."}, "values": {"stable_charges": null, "transition_levels": null}}, "DD-RSH-CAM": {"method": {"name": "DD-RSH-CAM supercell at one k-point, with the atoms relaxed from where r²SCAN left them after a search in PBEsol, and corrected for its size", "program": "Our DFT code, after the semilocal runs in VASP 6.6.1, with our own scripts for the search, the relaxations and the size correction", "known_error": "As it's run here, against 42 measured levels of 3d metals on a site (19 in Si or Ge), this method was 0.23 eV off on average, or 19% of the gap (89% at worst), where guessing mid-gap is 24% off. Any that it didn't find in the gap (7) count as at its edge. That missed our pass mark, since it often mistook the change from one guest to another. It gave no value for 3 more. As it's run here, 27 levels of 3d metals were 0.44 eV from measured ones on average, or 51% of their mean depth. We count that as a miss. Any that it didn't find in the gap (7) count as at its edge. It gave no value for 3 more, which may be the harder ones. The tests of the method as it's run here weren't blind: the calculation, and our rules for which values count, were refined after results on those cases had been seen, though nothing was fitted to them."}, "values": {"stable_charges": null, "transition_levels": null}}}, "agreement": "No functional gave this defect settled charges or levels, so there are none to compare. At a charge of +4 their spins differ, with a net moment of 0 μB in r²SCAN, 2 μB in HSE06 and 2 μB in DD-RSH-CAM. At a charge of +2 their spins differ, with a net moment of 2 μB in r²SCAN, 4 μB in HSE06 and 4 μB in DD-RSH-CAM.", "explaining_quantities": {"about": "These are for the first supercell, and the charges that came out stable, except those whose energy is only an estimate. Each functional relaxes from the last one's structure, and stops once it's predicted to gain under 8 meV more (16 in r²SCAN, after its first step), so distances may be a few hundredths of an Å off its own minimum, or still the last one's. One k-point can split bonds that should be equal, by as much as 6% for a soft centre in a narrow gap, and so a splitting of that size doesn't show a real distortion. A guest's move off its site may be false too. Orbitals are Kohn–Sham ones at the supercell's one k-point, which misses the band edges, and count from that functional's own valence-band top with no correction for the cell's charge, so they aren't transition levels. The nearest atoms needn't all be bonded.", "host_band_edges_on_r²SCAN's_structure_with_the_mean_potentials_aligned": {"r²SCAN": {"valence_band_top_eV": 0.0, "conduction_band_bottom_eV": 4.52}, "HSE06": {"valence_band_top_eV": -0.75, "conduction_band_bottom_eV": 4.7}}, "r²SCAN": {"moments_and_shares": "within VASP's atomic spheres", "nearest_atoms_of_the_replaced_atom_Å": {"O": [2.28, 2.28, 2.28, 2.28, 2.28, 2.28]}, "by_charge": {"+1": {"is_settled": false, "no_atom_moved_in_this_functional": true, "nearest_atoms_Å": {"O": [1.99, 2.0, 2.0, 2.0, 2.01, 2.01]}, "guest_off_its_site_Å": 0.0, "largest_move_of_a_host_atom_Å": 0.31, "the_cell's_moment_μB": 3, "moment_on_the_guest_μB": 3.01, "highest_filled_orbital": {"eV": -0.03, "percent_on_the_guest": 3}, "lowest_empty_orbital": {"eV": 2.42, "percent_on_the_guest": 57}}, "0": {"is_settled": false, "no_atom_moved_in_this_functional": true, "nearest_atoms_Å": {"O": [2.03, 2.03, 2.03, 2.03, 2.37, 2.37]}, "guest_off_its_site_Å": 0.0, "largest_move_of_a_host_atom_Å": 0.27, "the_cell's_moment_μB": 4, "moment_on_the_guest_μB": 3.8, "highest_filled_orbital": {"eV": 1.23, "percent_on_the_guest": 53}, "lowest_empty_orbital": {"eV": 2.63, "percent_on_the_guest": 60}}, "-1": {"is_settled": false, "no_atom_moved_in_this_functional": true, "nearest_atoms_Å": {"O": [2.28, 2.28, 2.28, 2.29, 2.29, 2.29]}, "guest_off_its_site_Å": 0.0, "largest_move_of_a_host_atom_Å": 0.06, "the_cell's_moment_μB": 5, "moment_on_the_guest_μB": 4.55, "highest_filled_orbital": {"eV": 1.79, "percent_on_the_guest": 65}, "lowest_empty_orbital": {"eV": 4.89, "percent_on_the_guest": 3}}}}, "HSE06": {"moments_and_shares": "Hirshfeld's and Voronoi's, in our DFT code", "nearest_atoms_of_the_replaced_atom_Å": {"O": [2.28, 2.28, 2.28, 2.28, 2.28, 2.28]}, "by_charge": {"+4": {"is_settled": false, "nearest_atoms_Å": {"O": [1.8, 1.81, 1.84, 1.97, 2.01, 2.01]}, "guest_off_its_site_Å": 0.4, "largest_move_of_a_host_atom_Å": 0.81, "the_cell's_moment_μB": 2, "moment_on_the_guest_μB": 2.77, "highest_filled_orbital": {"eV": -0.13, "percent_on_the_guest": 0}, "lowest_empty_orbital": {"eV": 1.47, "percent_on_the_guest": 2}}, "+2": {"is_settled": false, "nearest_atoms_Å": {"O": [1.88, 1.88, 1.96, 1.96, 1.98, 1.98]}, "guest_off_its_site_Å": 0.15, "largest_move_of_a_host_atom_Å": 0.47, "the_cell's_moment_μB": 4, "moment_on_the_guest_μB": 2.89, "highest_filled_orbital": {"eV": -0.09, "percent_on_the_guest": 0}, "lowest_empty_orbital": {"eV": 1.77, "percent_on_the_guest": 1}}, "+1": {"is_settled": false, "nearest_atoms_Å": {"O": [1.97, 1.97, 1.97, 1.97, 1.97, 1.98]}, "guest_off_its_site_Å": 0.0, "largest_move_of_a_host_atom_Å": 0.34, "the_cell's_moment_μB": 3, "moment_on_the_guest_μB": 3.0, "highest_filled_orbital": {"eV": -0.03, "percent_on_the_guest": 1}, "lowest_empty_orbital": {"eV": 3.77, "percent_on_the_guest": 50}}, "0": {"is_settled": false, "nearest_atoms_Å": {"O": [2.01, 2.01, 2.01, 2.01, 2.34, 2.34]}, "guest_off_its_site_Å": 0.0, "largest_move_of_a_host_atom_Å": 0.29, "the_cell's_moment_μB": 4, "moment_on_the_guest_μB": 3.77, "highest_filled_orbital": {"eV": 0.84, "percent_on_the_guest": 31}, "lowest_empty_orbital": {"eV": 4.04, "percent_on_the_guest": 56}}, "-1": {"is_settled": false, "nearest_atoms_Å": {"O": [2.27, 2.27, 2.27, 2.27, 2.28, 2.28]}, "guest_off_its_site_Å": 0.0, "largest_move_of_a_host_atom_Å": 0.06, "the_cell's_moment_μB": 5, "moment_on_the_guest_μB": 4.6, "highest_filled_orbital": {"eV": 1.56, "percent_on_the_guest": 50}, "lowest_empty_orbital": {"eV": 5.84, "percent_on_the_guest": 2}}}}, "DD-RSH-CAM": {"moments_and_shares": "Hirshfeld's and Voronoi's, in our DFT code", "nearest_atoms_of_the_replaced_atom_Å": {"O": [2.28, 2.28, 2.28, 2.28, 2.28, 2.28]}, "by_charge": {"+4": {"is_settled": false, "nearest_atoms_Å": {"O": [1.79, 1.8, 1.83, 1.96, 1.98, 2.01]}, "guest_off_its_site_Å": 0.39, "largest_move_of_a_host_atom_Å": 0.82, "the_cell's_moment_μB": 2, "moment_on_the_guest_μB": 3.04, "highest_filled_orbital": {"eV": -0.13, "percent_on_the_guest": 0}, "lowest_empty_orbital": {"eV": 3.76, "percent_on_the_guest": 1}}, "+2": {"is_settled": false, "nearest_atoms_Å": {"O": [1.87, 1.88, 1.96, 1.96, 1.97, 1.97]}, "guest_off_its_site_Å": 0.15, "largest_move_of_a_host_atom_Å": 0.47, "the_cell's_moment_μB": 4, "moment_on_the_guest_μB": 3.12, "highest_filled_orbital": {"eV": -0.08, "percent_on_the_guest": 0}, "lowest_empty_orbital": {"eV": 3.76, "percent_on_the_guest": 1}}, "+1": {"is_settled": false, "nearest_atoms_Å": {"O": [1.96, 1.96, 1.96, 1.96, 1.96, 1.96]}, "guest_off_its_site_Å": 0.0, "largest_move_of_a_host_atom_Å": 0.35, "the_cell's_moment_μB": 3, "moment_on_the_guest_μB": 3.25, "highest_filled_orbital": {"eV": 0.06, "percent_on_the_guest": 1}, "lowest_empty_orbital": {"eV": 5.15, "percent_on_the_guest": 47}}, "0": {"is_settled": false, "nearest_atoms_Å": {"O": [2.0, 2.0, 2.0, 2.0, 2.3, 2.31]}, "guest_off_its_site_Å": 0.0, "largest_move_of_a_host_atom_Å": 0.31, "the_cell's_moment_μB": 4, "moment_on_the_guest_μB": 3.84, "highest_filled_orbital": {"eV": 0.53, "percent_on_the_guest": 16}, "lowest_empty_orbital": {"eV": 6.1, "percent_on_the_guest": 56}}, "-1": {"is_settled": false, "nearest_atoms_Å": {"O": [2.27, 2.27, 2.27, 2.27, 2.28, 2.28]}, "guest_off_its_site_Å": 0.0, "largest_move_of_a_host_atom_Å": 0.06, "the_cell's_moment_μB": 5, "moment_on_the_guest_μB": 4.67, "highest_filled_orbital": {"eV": 0.99, "percent_on_the_guest": 30}, "lowest_empty_orbital": {"eV": 7.15, "percent_on_the_guest": 2}}, "-2": {"is_settled": false, "nearest_atoms_Å": {"O": [2.15, 2.25, 2.26, 2.27, 2.28, 2.3]}, "guest_off_its_site_Å": 0.02, "largest_move_of_a_host_atom_Å": 0.18, "the_cell's_moment_μB": 4, "moment_on_the_guest_μB": 4.66, "highest_filled_orbital": {"eV": 4.92, "percent_on_the_guest": 0}, "lowest_empty_orbital": {"eV": 7.12, "percent_on_the_guest": 1}}}}}, "structure": {"host": {"relaxed_in": "r²SCAN", "relaxed_by": "VASP 6.6.1", "cell": {"a": 10.599}, "sites": [["Dy", "8a", 0, 0, 0], ["Dy", "24d", 0.2823, 0, 0.25], ["O", "48e", 0.0986, 0.1412, 0.6295]], "starting_structure": "a calculated one from the Materials Project"}, "defect_in_r²SCAN": {"supercell_vectors_Å": [[0.0, 0.0, -10.599], [0.0, 10.599, 0.0], [10.599, 0.0, 0.0]], "the_16_nearest_atoms_from_the_guest_by_charge_Å": {"+1, not settled": [["O", -0.82, 1.31, 1.26], ["O", 1.26, -0.82, 1.31], ["O", 1.31, 1.26, -0.82], ["O", -1.26, 0.82, -1.32], ["O", -1.32, -1.27, 0.83], ["O", 0.83, -1.32, -1.27], ["Dy", -2.61, 2.24, 0.02], ["Dy", -2.24, -0.03, 2.6], ["Dy", 0.03, -2.61, 2.24], ["Dy", -0.03, 2.6, -2.24], ["Dy", 2.24, 0.02, -2.61], ["Dy", 2.6, -2.24, -0.03], ["Dy", 0.05, 2.63, 2.97], ["Dy", 2.97, 0.04, 2.63], ["Dy", 2.64, 2.97, 0.04], ["Dy", -2.97, -0.05, -2.64]], "0, not settled": [["O", 0.87, -1.35, -1.24], ["O", 1.31, 1.28, -0.86], ["O", -0.87, 1.35, 1.24], ["O", -1.31, -1.28, 0.86], ["O", -1.43, 1.07, -1.56], ["O", 1.43, -1.07, 1.56], ["Dy", 2.23, 0.02, -2.58], ["Dy", -2.23, -0.02, 2.58], ["Dy", -2.62, 2.26, -0.03], ["Dy", 2.61, -2.26, 0.03], ["Dy", -0.05, 2.62, -2.28], ["Dy", 0.05, -2.63, 2.28], ["Dy", 2.62, 2.96, 0.03], ["Dy", -2.62, -2.97, -0.03], ["Dy", 0.04, 2.63, 2.97], ["Dy", -0.04, -2.63, -2.96]], "-1, not settled": [["O", -1.49, -1.37, 1.04], ["O", -1.38, 1.04, -1.5], ["O", 1.5, 1.38, -1.03], ["O", 1.38, -1.04, 1.5], ["O", 1.04, -1.5, -1.38], ["O", -1.04, 1.5, 1.38], ["Dy", 0.0, 2.61, -2.27], ["Dy", 2.27, 0.0, -2.61], ["Dy", -2.27, 0.0, 2.61], ["Dy", -2.61, 2.27, 0.01], ["Dy", 0.01, -2.61, 2.27], ["Dy", 2.61, -2.27, 0.0], ["Dy", -2.97, 0.0, -2.63], ["Dy", -2.63, -2.97, 0.0], ["Dy", 0.0, -2.63, -2.97], ["Dy", 2.63, 2.97, 0.0]]}}}, "notes": {"on all the methods": ["Charges from +4 to −2 were calculated, in a supercell of 80 atoms whose images lie 10.6 Å apart. There, at one mean-value k-point, away from Γ, VASP relaxed 88 defect structures with PBEsol, and then, with r²SCAN, the best at each charge that the defect held. A relaxation stops, often at its first step in the second functional, once it is predicted to gain under 4 meV more in the first or 8 meV in the second (16 after its first step), and that gain is counted. One that runs out of steps may have up to 50 meV left. The size correction (after Kumagai and Oba) uses a static permittivity of 12.7. Each of two sites of Dy had its own search through the charges. The numbers here are for the site Dy1, on which the defect costs least in r²SCAN, to within 0.05 eV, at a charge of 0.", "The levels on the other site are only for information, and are from r²SCAN's energies, counted from HSE06's valence-band top. On Dy2 it costs 0.16 eV more in mid-gap, and has (+3/+2) at 0.30 eV; (+2/+1) at 0.73 eV; (+1/0) at 2.14 eV; (0/−1) at 2.92 eV; (−1/−2) at 5.45 eV.", "Only the nearest neighbours are listed, so longer bonds may be left out.", "An element's sites are numbered in the order in which the structure lists them.", "Every value leaves out spin–orbit coupling, which in r²SCAN narrows the host's gap by 0.02 eV (0%).", "The host was relaxed with its symmetry kept. On a coarser k-mesh that both codes took, VASP's gap with the supercell's PAW files differs from our DFT code's in HSE06 by +0.041 eV (+0.7%), and in DD-RSH-CAM by +0.044 eV (+0.7%). The conduction-band bottom is set by our DFT code's gap, so depths below it from VASP's cells would change by as much against VASP's own.", "DD-RSH-CAM's share of exact exchange comes from the electronic permittivity in r²SCAN, and wasn't made self-consistent. Fitted to the screening in the random-phase approximation on r²SCAN's bands, its inverse range is 1.41 Å⁻¹.", "The search can miss a lower structure. In the quickest 59 settled defects of a random sample, twelve further random starting structures at each charge that they held lowered the least energy at some Fermi level by over 0.1 eV in 8, in r²SCAN's first supercell, and by up to 1.3 eV (26% of that gap). This record's search had no such random structures.", "Our DFT code ran the hybrids, and any G₀W₀, on VASP's lattice, where its own r²SCAN has this crystal under a pressure of 3.3 GPa. ", "To scale any error here, 0.1 eV is 1.8% of this crystal's gap in HSE06. The tests and other runs of ours that the methods' notes cite mostly used earlier builds of the programs."], "on r²SCAN": ["The band edges are HSE06's, by our DFT code, 5.5 eV apart, with the top placed by VASP. Aligned by the mean electrostatic potential, HSE06's valence-band top lies 0.75 eV below r²SCAN's, and its conduction-band bottom 0.18 eV above r²SCAN's, whose gap is 4.52 eV with the supercell's settings. The 4f electrons of Dy are held in the core, so any band edge, level or trapping that they would bring is left out. Unless it is said below, a deep level stays put while those edges move, so its depth changes by that edge's shift.", "The defect's levels aren't settled, since at a charge of +4 a run didn't finish or didn't settle.", "The study goes on without counting those runs of the defect, so none of the numbers below is settled. As the Fermi level rises through the gap, the defect's charge goes from +1 to 0, then −1. (+1/0) lies 2.44 eV above the valence-band top and 3.01 eV below the conduction-band bottom. (0/−1) lies 3.01 eV above the valence-band top and 2.44 eV below the conduction-band bottom.", "At a charge of +1, with three unpaired electrons and 96% of the atoms' spin on one Mn, it has 6 O at 2.00 Å, where Dy had 6 O at 2.28 Å. At a charge of 0, with four unpaired electrons and 95% of the atoms' spin on one Mn, it has 6 O at 2.03 to 2.37 Å, where Dy had 6 O at 2.28 Å. At a charge of −1, with five unpaired electrons and 96% of the atoms' spin on one Mn, it has 6 O at 2.29 Å, where Dy had 6 O at 2.28 Å.", "Formation energy, not settled: 1.65 eV with the Fermi level in mid-gap (−0.79 eV at the valence-band top and −0.79 eV at the conduction-band bottom), under the conditions of growth that favour the defect most, with chemical potentials, counted from the elements at 0 K, of −0.57 eV for Mn and −4.39 eV for Dy, in equilibrium with solid DyMnO₃ from the Materials Project. Where the energy is below zero, the defect would form until it had moved the Fermi level.", "At a charge of −1 the defect can capture a hole from the valence-band top, which frees 3.01 eV. Its luminescence isn't settled, since its levels aren't, so these numbers are only for information. The atoms then move, by 3.0 amu^½ Å in mass-weighted distance, and give 1.38 eV to phonons, so the emission peaks at 1.63 eV. Of that relaxation, 0.30 eV is the correction for the cell's size, mostly for the ions' polarisation beyond it. The motion and its forces are only those within the cell. By the forces that set off that motion, the phonons' mean energy is 42 meV, and so the Huang–Rhys factor is 33. That makes the band 0.57 eV wide at half its height in the cold, and 0.69 eV at 300 K. The two states' parabolas cross 0.48 eV up, which is the classical barrier to capture without light. Any error in HSE06's gap passes into these energies.", "At a charge of +4 at least one starting structure didn't settle, or moved atoms too far out for this cell, and is left out. Where Mn has a partly filled d or f shell, its levels are less sure, since r²SCAN misplaces such a shell.", "The chemical potentials rest on energies at 0 K in r²SCAN, by our DFT code, of the elements, the host and any competing phases, each relaxed within its symmetry and searched for lower magnetic states in small cells. Those phases were picked from lists of known and predicted crystals by earlier calculations and learned potentials' estimates, so one may have been missed. Unmeasured cells that seem to be only the host with a little of the guest weren't counted.", "The formation energy depends only on the difference between the two chemical potentials, and other pairs may give the same.", "In our DFT code's runs too the 4f electrons of Dy were held in the core, which can put a potential that is counted from the metal some tenths of an eV off."], "on HSE06": ["The defect's levels aren't settled, since at a charge of +4 a run didn't finish or didn't settle. The study goes on without counting those runs of the defect, so none of the numbers below is settled.", "Our DFT code then relaxed the perfect cell and eight of the defect's structures in HSE06, on the same lattice. The perfect cell's atoms hardly moved. The valence-band top and the gap of 5.46 eV are HSE06's by our DFT code for the crystal's own cell, whose atoms were relaxed likewise, but on a k-mesh and with its symmetry kept. That widened the gap by 0.01 eV. The 4f electrons of Dy are held in the core, so any band edge, level or trapping that they would bring is left out.", "At each structure's end our DFT code searched for a lower electronic state, with the net spin free. The atoms were held in that search, so it can miss a state that is lower only once they have moved. For the states that count it found none more than 0.03 eV lower.", "At a charge of +4 the defect was also relaxed from the structure and spin that it has in DD-RSH-CAM, which gave the state that counts, whose gain on relaxing is from there. At a charge of +2 the defect was also relaxed from the structure and spin that it has in DD-RSH-CAM, which gave the state that counts, whose gain on relaxing is from there.", "As the Fermi level rises through the gap, the defect's charge goes from +4 to +2, then +1, then 0, then −1. (+4/+2) isn't settled: at a charge of +3, a further electron may well be held like the one before it, but this method can't show by how much. Whatever that state's energy, the charges +4 and +2 cross 0.00 eV above the valence-band top and 5.46 eV below the conduction-band bottom. The charge of +2 may not be stable at all, since the state at a charge of +3 may lie lower. (+2/+1) lies 0.14 eV above the valence-band top and 5.33 eV below the conduction-band bottom. (+1/0) lies 2.04 eV above the valence-band top and 3.42 eV below the conduction-band bottom. (0/−1) lies 2.83 eV above the valence-band top and 2.64 eV below the conduction-band bottom.", "Counting from the valence-band top, the study from r²SCAN's energies, in HSE06's gap of 5.45 eV on r²SCAN's structure, has (+1/0) at 2.44 eV; (0/−1) at 3.01 eV.", "At a charge of +4, with two unpaired electrons and 71% of the atoms' spin on one Mn, it has 6 O at 1.80 to 2.01 Å, where Dy had 6 O at 2.28 Å, and lies 0.4 Å off the site, and 2 O atoms have moved 0.8 Å towards the defect's site, and two O have formed a bond of 1.46 Å. At a charge of +2, with four unpaired electrons and 72% of the atoms' spin on one Mn, it has 6 O at 1.88 to 1.98 Å, where Dy had 6 O at 2.28 Å. At a charge of +1, with three unpaired electrons and 97% of the atoms' spin on one Mn, it has 6 O at 1.97 Å, where Dy had 6 O at 2.28 Å. At a charge of 0, with four unpaired electrons and 94% of the atoms' spin on one Mn, it has 6 O at 2.01 to 2.34 Å, where Dy had 6 O at 2.28 Å. At a charge of −1, with five unpaired electrons and 92% of the atoms' spin on one Mn, it has 6 O at 2.27 Å, where Dy had 6 O at 2.28 Å.", "The defect's own relaxation in HSE06 gained 0.02 eV at +4, 0.01 eV at +2, 0.04 eV at +1, 0.03 eV at 0, 0.01 eV at −1 and 0.01 eV at −2.", "At a charge of −1 the defect can capture a hole from the valence-band top, which frees 2.83 eV. Its luminescence isn't settled, since its levels aren't, so these numbers are only for information. The atoms then move, by 3.0 amu^½ Å in mass-weighted distance, and give 1.59 eV to phonons, so the emission peaks at 1.23 eV. Of that relaxation, 0.32 eV is the correction for the cell's size, mostly for the ions' polarisation beyond it. The motion and its forces are only those within the cell. By the forces that set off that motion, the phonons' mean energy is 46 meV, and so the Huang–Rhys factor is 34. That makes the band 0.64 eV wide at half its height in the cold, and 0.76 eV at 300 K. The two states' parabolas cross 0.24 eV up, which is the classical barrier to capture without light. Any error in HSE06's gap passes into these energies.", "At a charge of +4 at least one starting structure didn't settle, or moved atoms too far out for this cell, and is left out. Where Mn has a partly filled d or f shell, its levels are less sure, since its starting structures and spins come from semilocal functionals, and a hybrid too can misplace such a shell. That near the valence-band top, and at so high a charge, (+2/+1) may not lie in the gap at all, given the error of the correction for the cell's size."], "on DD-RSH-CAM": ["The defect's levels aren't settled, since at a charge of +4 a run didn't finish or didn't settle. The study goes on without counting those runs of the defect, so none of the numbers below is settled.", "Our DFT code then relaxed the perfect cell and six of the defect's structures in DD-RSH-CAM, on the same lattice. The perfect cell's atoms hardly moved. The valence-band top and the gap of 6.73 eV are DD-RSH-CAM's by our DFT code for the crystal's own cell, whose atoms were relaxed likewise, but on a k-mesh and with its symmetry kept. That narrowed the gap by 0.01 eV. The 4f electrons of Dy are held in the core, so any band edge, level or trapping that they would bring is left out. DD-RSH-CAM's share of exact exchange falls from 100% at short range to 25% at long range, which is the inverse of the crystal's electronic permittivity, and is half way between at 0.3 Å.", "At each structure's end our DFT code searched for a lower electronic state, with the net spin free. The atoms were held in that search, so it can miss a state that is lower only once they have moved. At a charge of +4 the state that counts is that search's, with two unpaired electrons, and lies 3.79 eV below the state with no net spin from which the search began, which is part of its gain on relaxing. At a charge of +2 the state that counts is that search's, with four unpaired electrons, and lies 0.04 eV below the state with two unpaired electrons from which the search began, which is part of its gain on relaxing.", "As the Fermi level rises through the gap, the defect's charge goes from +4 to +2, then +1, then 0, then −1, then −2. (+4/+2) isn't settled: at a charge of +3, a further electron may well be held like the one before it, but this method can't show by how much. Whatever that state's energy, the charges +4 and +2 cross 1.02 eV above the valence-band top and 5.70 eV below the conduction-band bottom. The charge of +2 may not be stable at all, since the state at a charge of +3 may lie lower. (+2/+1) lies 1.14 eV above the valence-band top and 5.58 eV below the conduction-band bottom. (+1/0) lies 2.18 eV above the valence-band top and 4.54 eV below the conduction-band bottom. (0/−1) lies 3.26 eV above the valence-band top and 3.46 eV below the conduction-band bottom. (−1/−2) lies 6.61 eV above the valence-band top and 0.12 eV below the conduction-band bottom.", "Counting from the valence-band top, the study from r²SCAN's energies, in HSE06's gap of 5.5 eV, has (+1/0) at 2.44 eV; (0/−1) at 3.01 eV. That puts (+1/0) 3.01 eV and (0/−1) 2.44 eV below HSE06's conduction-band bottom.", "At a charge of +4, with two unpaired electrons and 74% of the atoms' spin on one Mn, it has 6 O at 1.79 to 2.01 Å, where Dy had 6 O at 2.28 Å, and lies 0.4 Å off the site, and 2 O atoms have moved 0.8 Å towards the defect's site, and two O have formed a bond of 1.46 Å. At a charge of +2, with four unpaired electrons and 72% of the atoms' spin on one Mn, it has 6 O at 1.87 to 1.97 Å, where Dy had 6 O at 2.28 Å. At a charge of +1, with three unpaired electrons and 91% of the atoms' spin on one Mn, it has 6 O at 1.96 Å, where Dy had 6 O at 2.28 Å. At a charge of 0, with four unpaired electrons and 96% of the atoms' spin on one Mn, it has 6 O at 2.00 to 2.31 Å, where Dy had 6 O at 2.28 Å. At a charge of −1, with five unpaired electrons and 94% of the atoms' spin on one Mn, it has 6 O at 2.27 Å, where Dy had 6 O at 2.28 Å.", "The defect's own relaxation in DD-RSH-CAM gained 7.15 eV at +4, 0.69 eV at +2, 0.05 eV at +1, 0.05 eV at 0, 0.01 eV at −1 and 0.01 eV at −2.", "At a charge of 0 the defect can capture an electron from the conduction-band bottom, which frees 3.46 eV. Its luminescence isn't settled, since its levels aren't, so these numbers are only for information. The atoms then move, by 3.2 amu^½ Å in mass-weighted distance, and give 2.08 eV to phonons, so the emission peaks at 1.39 eV. Of that relaxation, 0.33 eV is the correction for the cell's size, mostly for the ions' polarisation beyond it. The motion and its forces are only those within the cell. By the forces that set off that motion, the phonons' mean energy is 65 meV, and so the Huang–Rhys factor is 32. That makes the band 0.86 eV wide at half its height in the cold, and 0.94 eV at 300 K. The two states' parabolas cross 0.23 eV up, which is the classical barrier to capture without light. Any error in DD-RSH-CAM's gap passes into these energies.", "At a charge of +4 at least one starting structure didn't settle, or moved atoms too far out for this cell, and is left out. Where Mn has a partly filled d or f shell, its levels are less sure, since its starting structures and spins come from semilocal functionals, and a hybrid too can misplace such a shell. That near the conduction-band bottom, and at so high a charge, (−1/−2) may not lie in the gap at all, given the error of the correction for the cell's size."]}, "run_times": ["HSE06 single point, with a search for lower states, in our DFT code, 2 runs (80 atoms): 390 to 1,166 s each on 8 vCPUs (AMD EPYC).", "HSE06 relaxation, with a search for lower states, in our DFT code, 10 runs (80 atoms): 262 to 4,586 s each on 8 vCPUs (AMD EPYC, Intel Xeon).", "HSE06 band edges of the host in our DFT code (40 atoms): 62 s on 16 vCPUs (AMD EPYC).", "HSE06 relaxation of the host's own cell in our DFT code (40 atoms): 125 s on 8 vCPUs (AMD EPYC).", "HSE06 band edges of the host in our DFT code (40 atoms): 200 s on 8 vCPUs (Intel Xeon).", "DD-RSH-CAM single point, with a search for lower states, in our DFT code, 2 runs (80 atoms): 574 to 1,155 s each on 8 vCPUs (AMD EPYC, Intel Xeon).", "DD-RSH-CAM relaxation, with a search for lower states, in our DFT code, 7 runs (80 atoms): 232 to 9,455 s each on 8 vCPUs (AMD EPYC, Intel Xeon).", "DD-RSH-CAM band edges of the host in our DFT code (40 atoms): 78 s on 16 vCPUs (AMD EPYC).", "DD-RSH-CAM relaxation of the host's own cell in our DFT code (40 atoms): 244 s on 8 vCPUs (AMD EPYC).", "DD-RSH-CAM band edges of the host in our DFT code (40 atoms): 572 s on 8 vCPUs (Intel Xeon)."]}